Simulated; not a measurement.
{"formula": "K2NaAlSb2", "space_group": "Ibam", "property": "refractive index and optical absorption", "method": {"name": "r²SCAN+rVV10 by independent particles, moved to HSE06's gap, without excitons, local fields, phonons or spin–orbit coupling", "program": "dft", "known_error": "In our tests on 54 crystals with direct gaps over 1.2 eV, it missed the refractive index measured below the gap by 3% on average, while Abbe numbers were about a quarter too high, and absorption near the edge was often only half the measured."}, "notes": ["If p, d or f levels of Sb form a band edge, spin–orbit coupling mixes them, which can brighten a weak or forbidden transition, though not one that parity forbids.", "The onsets share the error of HSE06's gap. In our tests on 150 semiconductors to which it gave 1 to 4 eV, HSE06 missed the measured gap by 0.3 eV on average, and was up to about 1 eV too narrow in ionic ones.", "Coordinates of k are in the reciprocal axes of the conventional cell.", "The remaining notes are on the crystal's structure and ground state.", "The gap in r²SCAN+rVV10 is typically 20 to 30% too narrow, by our tests."], "caution": "Some of these results are doubtful; see the notes after them.", "structure": {"cell": {"a": 7.031, "b": 15.71, "c": 6.923}, "sites": [["K", "8j", 0.2335, 0.1714, 0], ["Na", "4a", 0, 0, 0.25], ["Al", "4b", 0.5, 0, 0.25], ["Sb", "8j", 0.2067, 0.4006, 0]], "relaxed_in": "r²SCAN+rVV10", "starting_structure": "a calculated one from the Open Quantum Materials Database"}, "values": {"refractive_index_at_long_wavelengths": 2.68, "electronic_permittivity": 7.19, "refractive_index_at_589_nm": 3.31, "refractive_index_at_589_nm_by_polarisation": {"along a": 3.32, "along b": 3.17, "along c": 3.45}, "birefringence_at_long_wavelengths": 0.164, "birefringence_at_589_nm": 0.287, "abbe_number": null, "onset_of_direct_absorption_at_1_per_μm_eV": 2.1, "onset_above_band_gap_eV": 0.46, "onset_of_direct_absorption_at_10_per_μm_eV": 2.32, "direct_absorption_at_589_nm_per_μm": 1.1, "efficiency_of_an_ideal_solar_cell_0.5_μm_thick_by_direct_absorption_percent": 16.9}, "ground_state": {"method": "r²SCAN+rVV10", "program": "dft", "energy_above_hull_meV_per_atom": 0, "magnetic_order": "none"}, "notes_on_the_results": {"notes": ["Every transition is moved up by 0.27 eV, which makes the least direct gap 1.81 eV, as in HSE06. The band gap in HSE06 is 1.64 eV, and without phonons nothing is absorbed between the two.", "The transition across r²SCAN+rVV10's least direct gap, at a point near k = (0, 1, 0.22), is weak: its Kane energy 2|p|²/m is 0.05 eV, as a mean over polarisations (0.00 along a, 0.14 along b and 0.00 along c). The first transition at that point whose mean Kane energy is 1 eV or more lies 1.26 eV higher.", "The polarisations' onsets lie close together: their spread, from where one reaches 1 per μm to where all do, is 0.06 eV.", "Up to 9 eV, the mean ε₂, smoothed by 0.1 eV, has a peak of 17 at 3.9 eV.", "Light of 589 nm lies above the direct gap, so the index there is the real part of a complex one, which we haven't tested and which can change fast with the wavelength. The mean index rises by 0.3590 from 656 to 486 nm, for an Abbe number of 6.5, which doesn't count, since the crystal absorbs at or near those wavelengths.", "Sunlight (AM1.5G) offers 24.3 mA/cm² above the band gap of 1.64 eV, of which a film 500 nm thick on a mirror, with no reflection at its front, absorbs 13.8 by direct transitions. With only the radiative loss of a perfect absorber with that gap, a film's efficiency would be 16.9%.", "Spin–orbit coupling, which is left out, narrows the least direct gap by 0.09 eV, and may move the onsets by as much."]}, "run_times": {"this_property": ["HSE06 single point with band energies (12 atoms, 48 k-points, bands at 7 k-points): 33 s on 16 vCPUs (Intel Xeon).", "r²SCAN+rVV10 single point with independent-particle optics (12 atoms, 48 k-points, 127 bands, k·p interpolation between the k-points): 1.9 min on 4 vCPUs (Intel Xeon).", "r²SCAN+rVV10 single point with independent-particle optics (12 atoms, 48 k-points, 1 k-point for the optics, 24 empty bands): 63 s on 4 vCPUs (Intel Xeon).", "Together these used 21 vCPU-minutes."]}}